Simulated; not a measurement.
{"step": "Rh(CH3CH(CH2)CH3)F2* → RhF2* + CH3CH(CH2)CH3*", "abbreviations": {"CH3CH(CH2)CH3": "isobutyl, C4H9"}, "face": "RhAl(110)", "about": "Part of a network of reactions for the thermal atomic layer deposition of RhAl on itself. The slab was cut from the crystal at rev-vdW-DF2's lattice (a = 2.990 Å), and is 6.4 Å thick, with its lowest 50% of atoms held and Al and Rh outermost. In rev-vdW-DF2 it had the lowest surface energy of 8 endings of 5 low-index faces that aren't polar, each in its smallest cell, at chemical potentials midway between those of the film's equilibria with its two neighbouring solids. In rev-vdW-DF2's tests of this slab with Cl, CO and an adatom, a finer k-mesh than the energies' moved an energy of adsorption by up to 0.04 eV (2.3%), a wider cell (where the site was the same) by 0.009 eV (0.5%), and more held layers by 0.06 eV (3.7%), where the percentages are of those energies' mean size.", "method": "Plane-wave PAW DFT in our DFT code. rev-vdW-DF2 made the structures and vibrations, from starts that learned potentials proposed, and r²SCAN+rVV10, optB88-vdW and RPBE are single points on those structures. optB88-vdW is close kin to rev-vdW-DF2, so their agreement shows little, and RPBE has no dispersion, so it binds large fragments too weakly. A star marks what is adsorbed. Each fragment is alone in its cell on a clean face, where a film that grows is crowded and rough. Energies are electronic, with no zero-point energy unless they say so. The slab is Al32Rh32, with its lowest 32 atoms held, in a cell of 1.01 nm² by 25 Å, with a dipole correction. Its k-mesh is 2×2 shifted for structures and 3×3 for energies, which are extrapolated from a Gaussian smearing of 0.2 eV. Each energy had a search for lower electronic states. rev-vdW-DF2's also tested for a magnet, and the other methods have spin only where it found one. Wavenumbers are with the slab held still, so by the reduced mass the stretch of a bond to one of its atoms is too low, by up to about half where that atom is much the lighter. Reactants and products are each at their lowest found, and apart, from runs that aren't among those timed here. Atoms count as bonded within 1.22 times the sum of their covalent radii plus 0.1 Å, and hollows of different stacking aren't told apart.", "search": "The learned potential PET-MAD began 18 scans and 40 guesses with the bonds half made, and refined the lowest, which it also tried at 24 other places. Another learned potential climbed from 32 copies of the lowest tops. A second search began from a low pose of Rh(CH3CH(CH2)CH3)F2* that DFT had relaxed, and DFT also tried pulling that apart. DFT tried 2 of the lowest paths, and a lower one may exist. Moves between sites and conformers are taken to be faster than the step. One calculator jumped between all these structures, which is the likely cause of any warning on its trajectory's energy.", "known_errors": ["Against 15 barriers of small molecules on Ru, Rh, Ir and NiAl, derived from measurements (three are those of functionals that match molecular beams, one of them RPBE), the mean absolute error was 0.41 eV (46% of the mean size) in rev-vdW-DF2, 0.50 (55%) in r²SCAN+rVV10, 0.35 (39%) in optB88-vdW and 0.16 (18%) in RPBE. On average rev-vdW-DF2 put the 7 from the gas 0.56 eV (77%) too low, the 5 splittings on the surface 0.29 eV (31%) too low and the 3 recombinations 0.28 eV (22%) too high. In rev-vdW-DF2, 29 differences between them of over 0.2 eV (0.87 on average) were 58% off, and 86% had the right sign. So rev-vdW-DF2 missed our pass mark (0.2 eV and 25%, with differences under 50% off and 85% right in sign). RPBE met it. Trends between faces are barely tested. No measured case had a halogen, a precursor or a large ligand, or was on Mo or a silicide.", "In all 26 whole reactions that were checked against tabulated enthalpies (of metal halides, carbonyls and RuO₄), all four methods put the way from the gaseous precursor to the film too far uphill, by a mean 1.6 to 1.9 eV a molecule (47% to 57% of the mean size). Their spread doesn't show this error, and how it's shared among the steps is unknown.", "A random 162 steps were searched again on PET-MAD alone, about three times as hard and from another seed. In rev-vdW-DF2 its top was over 0.1 eV lower (about 14% of a typical barrier) in 24, and that much higher in 11. Only 10 of the lower ones were converged saddles that lead to the products, and those were at most 0.5 eV lower.", "As a test of the program alone, VASP made r²SCAN+rVV10 single points on the same structures for 1099 steps of smaller fragments without spin. Its barriers differed from our DFT code's by a mean 0.004 eV (0.6% of their mean size), and by at most 0.03."], "outcome": "On the lowest proposed path DFT found no saddle, and its start relaxed straight to the products. The top is no stationary point: DFT relaxed it with its reacting coordinates held where PET-MAD's path was highest, and with springs on any other bond within the adsorbate that was about to part.", "top_above_the_reactants_eV": {"rev-vdW-DF2": 0.97, "r²SCAN+rVV10": 0.89, "optB88-vdW": 1.03, "RPBE": 1.38, "range": "0.49 eV, 46% of their mean size (0.14 eV without RPBE)"}, "reaction_energy_eV": {"rev-vdW-DF2": 0.33, "r²SCAN+rVV10": 0.45, "optB88-vdW": 0.37, "RPBE": 0.46, "range": "0.13 eV, 32% of their mean size (0.12 eV without RPBE)", "signs": "agree"}, "rates": {"about": "By transition-state theory, at kT/h over the highest in free energy of the top and the two sides, with no tunnelling, diffusion or count of equivalent paths. Where two fragments meet, a constant is per site, and is to be multiplied by both coverages. The adsorbate's atoms vibrate harmonically on a rigid slab, with imaginary modes and those under 50 cm⁻¹ raised to that, which understates the entropy of what is loosely bound.", "°C": [200, 300, 400], "forward": {"rev-vdW-DF2_zero_point_change_to_the_top_eV": -0.1, "rev-vdW-DF2_prefactor_over_the_top_at_300_°C_per_s": "1.6e+12", "log10_rate_constant_per_s": {"rev-vdW-DF2": [2.9, 4.6, 5.7], "r²SCAN+rVV10": [3.7, 5.2, 6.3], "optB88-vdW": [2.2, 4.0, 5.2], "RPBE": [-1.5, 0.9, 2.6], "range": [5.2, 4.3, 3.7], "range_without_RPBE": [1.5, 1.2, 1.1]}}, "backward": {"rev-vdW-DF2_zero_point_change_to_the_top_eV": -0.06, "rev-vdW-DF2_prefactor_over_the_top_at_300_°C_per_s": "2.0e+12", "log10_rate_constant_per_s": {"rev-vdW-DF2": [6.1, 7.2, 8.0], "r²SCAN+rVV10": [8.3, 9.0, 9.5], "optB88-vdW": [5.8, 7.0, 7.8], "RPBE": [3.1, 4.8, 5.9], "range": [5.2, 4.2, 3.6], "range_without_RPBE": [2.5, 2.0, 1.7]}}}, "in_rev-vdW-DF2": {"apart": {"Rh(CH3CH(CH2)CH3)F2*": "Rh to 2 Al and 2 Rh; F to 1 Al (×2)", "RhF2*": "Rh to 2 Al and 2 Rh; F to 1 Al (×2)", "CH3CH(CH2)CH3*": "C to 1 Rh"}, "along_the_path": {"top": {"eV_against_the_top_on_the_structures_mesh": 0.0, "parting_Rh1–C2_Å": 3.34, "bonded": "Rh to 2 Al and 2 Rh; C to 1 Al and 1 Rh; F to 1 Al (×2)"}, "after": {"eV_against_the_top_on_the_structures_mesh": -0.08, "parting_Rh1–C2_Å": 3.4, "bonded": "Rh to 2 Al and 2 Rh; C to 1 Al and 1 Rh; H to 1 Al; F to 1 Al (×2)"}}, "at_the_top": {"bonds_to_the_slab_Å": {"Rh1–Al(s)": [2.44, 2.44], "Rh1–Rh(s)": [2.83, 2.88], "C2–Al(s)": [2.27], "C2–Rh(s)": [2.39], "F15–Al(s)": [1.87], "F16–Al(s)": [1.87]}, "own_bonds_Å": {"C2–C5": 1.54, "C5–C7": 1.53, "C5–C11": 1.53, "Rh1–F15": 2.04, "Rh1–F16": 2.04}, "bader_charge_e": -2.11, "bader_charges_e": {"Rh1": -0.11, "C2": -0.5, "C5": 0.08, "C7": -0.0, "C11": 0.01, "F15": -0.78, "F16": -0.78}, "work_function_eV": {"clean": 5.05, "with_it": 4.39}, "d_band_centre_of_the_bonded_atoms_when_clean_eV": -1.61, "largest_move_of_a_slab_atom_Å": 0.15, "wavenumbers_cm-1": "43 63 70 85 90 95 138 155 181 191 232 272 281 299 311 323 370 433 440 464 497 766 878 924 934 990 1012 1088 1157 1171 1250 1290 1308 1314 1360 1370 1412 1420 1439 2622 2695 2839 2864 2879 2953 2964 3004 3005", "structure_Å": "Rh1 0.00 0.00 1.83; C2 3.10 -1.22 1.96; H3 2.09 -0.79 2.18; H4 3.76 -0.35 2.16; C5 3.39 -2.31 3.01; H6 3.38 -1.75 3.97; C7 4.77 -2.96 2.91; H8 4.95 -3.66 3.74; H9 4.84 -3.57 1.97; H10 5.58 -2.22 2.89; C11 2.29 -3.37 3.13; H12 2.33 -4.10 2.30; H13 2.41 -3.95 4.06; H14 1.28 -2.92 3.12; F15 -1.17 -1.67 1.87; F16 1.19 1.66 1.84; Al(s) 0.99 1.29 0.01; Al(s) -0.88 -1.41 0.04; Rh(s) -1.67 1.15 -0.16; Rh(s) 1.81 -1.24 -0.05; Al(s) 4.33 -1.28 0.05"}}, "run_times": ["a search for a fragment's poses with the learned potential PET-MAD (80 atoms): 693 s on 16 vCPUs (AMD EPYC).", "a search for a step's saddles with the learned potential PET-MAD, 2 runs (80 atoms): 1,128 to 1,216 s each on 16 vCPUs (AMD EPYC, Intel Xeon).", "rev-vdW-DF2 search for a saddle and its ends in our DFT code, with the learned potential PET-MAD choosing the steps, 4 runs (80 atoms): 124 to 1,838 s each on 16 vCPUs (AMD EPYC, Intel Xeon).", "rev-vdW-DF2 relaxation of a slab in our DFT code (64 atoms): 21 s on 16 vCPUs (AMD EPYC).", "rev-vdW-DF2 single point on a slab in our DFT code, with a search for lower electronic states, 3 runs (64 to 80 atoms): 12 to 157 s each on 16 vCPUs (AMD EPYC).", "r²SCAN+rVV10 single point on a slab in our DFT code, with a search for lower electronic states, 2 runs (64 to 80 atoms): 72 to 320 s each on 16 vCPUs (AMD EPYC, Intel Xeon).", "optB88-vdW single point on a slab in our DFT code, with a search for lower electronic states, 2 runs (64 to 80 atoms): 21 to 82 s each on 16 vCPUs (AMD EPYC).", "RPBE single point on a slab in our DFT code, with a search for lower electronic states, 2 runs (64 to 80 atoms): 18 to 25 s each on 16 vCPUs (AMD EPYC).", "searches for saddles and their ends with a learned potential, and not DFT (80 atoms): 23 s on one shared H100.", "rev-vdW-DF2 force constants of an adsorbate by finite differences in our DFT code, 3 runs (80 atoms): 325 to 615 s each on 16 vCPUs (AMD EPYC, Intel Xeon)."]}